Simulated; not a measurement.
{"formula": "NiZnSb", "space_group": "F-43m", "property": "dilute substitutional solute", "of": {"solute": "Sn"}, "method": {"name": "r²SCAN supercell, relaxed in a fixed cell and corrected for its strain", "program": "dft", "known_error": "In pure non-magnetic metals, plain r²SCAN missed 22 measured heats of solution by 0.13 eV on average and up to 0.5, 32 changes of volume by 0.6 Å³ and up to 3.8, with transition metals' the worst, and 18 bindings with a vacancy by 0.07 eV and up to 0.2, and all three heats at saturation were 0.3 to 0.7 eV too high; no compound was checked."}, "notes": ["One atom of Sn took the place of one of Sb or Zn or Ni in a supercell of 48 atoms that repeats every 10.2 Å, and the atoms were relaxed in the fixed cell. Each of three unlike sites was calculated.", "The values leave out spin–orbit coupling."], "values": {"replaces": "Sb", "heat_of_solution_from_its_element_eV": 0.0, "chemical_potential_of_the_replaced_atom_for_that_heat_from_its_element_eV": -0.22, "heat_of_solution_at_saturation_eV": 0.09, "change_of_volume_Å3_per_solute_atom": -0.1}, "structure": {"cell": {"a": 5.882}, "sites": [["Ni", "4a", 0, 0, 0], ["Zn", "4c", 0.25, 0.25, 0.25], ["Sb", "4d", 0.75, 0.75, 0.75]], "relaxed_in": "r²SCAN", "starting_structure": "a calculated one from the Materials Project"}, "ground_state": {"method": "r²SCAN", "program": "dft", "energy_above_hull_meV_per_atom": 0, "magnetic_order": "none"}, "notes_on_the_results": {"notes": ["Its heat of solution on Sb is 0.00 eV, counted from grey Sn (space group Fd-3m). That is for the growth of the host that favours the solute most, with a chemical potential, counted from the element at 0 K, of −0.22 eV for Sb, in equilibrium with solid NiZn from the Materials Project. The heat would be 0.33 eV on Zn and 1.56 eV on Ni, in the growth that favours each. So those differences needn't be site preferences. The Sn prefers the site of Sb to that of Zn by 0.39 eV where the host is grown poorest in Sb, the site of Sb to that of Zn by 0.33 eV where it is poorest in Zn, and the site of Sb to that of Zn by 0.32 eV where it is poorest in Ni. At saturation the heat on Sb is 0.09 eV, with chemical potentials, counted from the elements at 0 K, of −0.01 eV for Sn and −0.14 eV for Sb, in equilibrium with solid Ni₂Zn₃Sn₂ (structure by analogy) and solid Ni₃Sn₂Sb (structure by analogy). That heat depends on how stable solid Ni₂Zn₃Sn₂ and solid Ni₃Sn₂Sb really are, for which only a predicted structure was used. The higher the heat at saturation, the less dissolves. r²SCAN puts grey tin about 0.1 eV too low beside the metal, which raises a heat that is counted from it.", "With the Sn on Sb, relaxing moves the nearest atoms: 4 Ni by 0.03 Å outwards; 6 Zn by 0.03 Å inwards. The Sn stays on the site, and as nearest neighbours has 4 Ni at 2.58 Å and 6 Zn at 2.91 Å. By the cell's stress and the host's bulk modulus, each atom of Sn would hardly change the crystal's volume, by −0.1 Å³. This state has no moments, and no run started with one on the solute.", "On Zn the Sn would change the volume by +9.9 Å³, and has 4 Ni at 2.55 Å and 6 Sb at 3.03 Å. On Ni it would change the volume by +26.0 Å³, and has 4 Sb at 2.81 Å and 4 Zn at 2.88 Å.", "No site between the atoms was calculated. Each cell was relaxed again after the Sn had been pushed 0.3 Å off its place, so that no symmetry could hold it. That gained no more than 0.02 eV. A lower form may still have been missed. Zero-point motion and the entropy of vibrations are left out."]}, "run_times": {"this_property": ["Choice of a supercell: 2 s on 16 vCPUs (Intel Xeon).", "r²SCAN single point, 3 runs (3 atoms, 3,456 k-points): 9 to 10 s each on 4 vCPUs (AMD EPYC), summing to 28 s.", "r²SCAN single point, 6 runs (48 atoms): from 23 s (3×3×3 k-mesh, spin-polarised) to 44 s (6×6×6 k-mesh) on 16 vCPUs (AMD EPYC), summing to 3.5 min.", "r²SCAN relaxation in a fixed cell, 9 runs (48 atoms, 3×3×3 k-mesh): from 18 s (4 steps) to 71 s (5 steps) on 16 vCPUs (AMD EPYC), summing to 5.5 min.", "Together these used 2.4 vCPU-hours.", "Its runs, timed or not, include those on the perfect crystal, but not any shared ones behind its elements' energies and its competing phases."]}}